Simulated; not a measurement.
{"formula": "Tl3Y3USe8", "space_group": "R-3m", "property": "Bader charges", "method": {"name": "r²SCAN+rVV10, with Bader's analysis of the density", "program": "our DFT code", "known_error": "In our tests on over 100 crystals, our DFT code's and VASP's mean charges of an element differed by 0.01 e in the median, and by about 0.3 e at most, in perchlorates, where our DFT code's match a calculation with all the electrons."}, "notes": ["Sites are numbered by element in the order of the structure's list, and are given only where an element's atoms differ by 0.05 e or more.", "A Bader charge is not an oxidation state: in a salt it's usually smaller, and in an alloy it also counts how the atoms share the space.", "Our own script averages the atoms' charges, and gives any maximum of the density on a bond between two like atoms of a non-metal or metalloid to those atoms.", "The remaining notes are on the crystal's structure and ground state.", "A partly filled 5f shell has several states in r²SCAN, and a calculation can end in one that is up to 0.1 eV per atom above the lowest, with another gap and another ranking of the magnetic orders.", "The ground state's moments on uranium are the spins alone, without the orbital moments that spin–orbit coupling brings. The real moments on uranium, and their order, may be quite different, or they may vanish.", "r²SCAN puts the filled 5f levels of uranium too high and the empty ones too low, so the real gap may be much wider than r²SCAN's. The ground state leaves out spin–orbit coupling, which may narrow or close its gap.", "r²SCAN+rVV10 can choose the wrong magnetic order, or give one to a crystal that really has none."], "caution": "The crystal's structure or ground state is in some doubt; see the notes after the results.", "structure": {"cell": {"a": 8.275, "c": 23.082}, "sites": [["Tl", "9d", 0.5, 0, 0.5], ["Y", "9e", 0.5, 0, 0], ["U", "3a", 0, 0, 0], ["Se", "6c", 0, 0, 0.2648], ["Se", "18h", 0.1659, 0.8341, 0.0682]], "relaxed_in": "r²SCAN+rVV10", "starting_structure": "a calculated one from the Alexandria database"}, "values": {"mean_charges_e": {"Tl": 0.59, "Y": 1.95, "U": 1.98, "Se": -1.2}, "charges_of_unlike_sites_e": {"Se1": -1.27, "Se2": -1.18}, "mean_basin_volumes_Å3": {"Tl": 31.6, "Y": 15.3, "U": 20.7, "Se": 35.8}}, "ground_state": {"method": "r²SCAN+rVV10", "program": "our DFT code", "energy_above_hull_meV_per_atom": null, "magnetic_order": "ferromagnetic", "kind_of_order_is_decided_in_this_method": false}, "notes_on_the_results": {"notes": ["The remaining notes are on the crystal's structure and ground state.", "The magnetic order is undecided, since the lowest states are too close to rank with confidence. The spins lie 8.3 Å or more apart and hardly couple, so they would be paramagnetic at all but the lowest temperatures.", "An order of the f orbitals shifts atoms by up to 0.02 Å, which is averaged out in the structure that is given.", "The f electrons can settle in several states here, and a plain start needn't reach the lowest. So after a first relaxation and search of the magnetic orders, our DFT code searched for it, on coarse settings and with no symmetry imposed. The r²SCAN+rVV10 structure and order were then found again, starting from that search's orbitals, which may have less symmetry than the structure that is given. A lower state may still exist, as in a larger cell. The crystal isn't compared with competing phases, since their orbitals weren't searched in that way. The ground state wasn't run with spin–orbit coupling, since such a run can't be started from chosen orbitals here."]}, "run_times": {"this_property": ["Our DFT code, r²SCAN+rVV10 single point with Bader charges (30 atoms, 48 k-points, spin-polarised): 8.0 min on 16 vCPUs (Intel Xeon)."]}}